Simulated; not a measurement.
{"formula": "ThGe2", "space_group": "Cmcm", "property": "vacancy", "of": {"defect": "Th vacancy", "charge": 0}, "method": {"name": "r²SCAN supercell, relaxed in a fixed cell", "program": "dft", "known_error": "In 25 pure metals the vacancy's energy was 0.3 eV from the measured one on average and up to 1.1 eV off; no alloy or metallic compound was checked, and of magnetic compounds only two oxides, whose O vacancies were 0.3 and 0.9 eV too high."}, "notes": ["It is in a supercell of 54 atoms that repeats every 10.6 Å.", "Its cell was run without spin, so no moment was looked for.", "In the compound the chemical potential of Th is at most its element's, and wherever it is lower, the vacancy costs less by as much.", "The values leave out spin–orbit coupling.", "The remaining notes are on the crystal's structure and ground state.", "A real form can lie above another if it is made at high pressure or temperature. DFT can also misrank two forms, as r²SCAN puts rutile above anatase, and hcp Co above bcc."], "caution": "Some of these results are doubtful; see the notes after them.", "values": {"formation_energy_with_its_atom_put_in_its_element_eV": 4.38, "the_same_with_no_atom_moved_eV": 4.65, "element_as": "fcc Th (space group Fm-3m)", "change_of_net_moment_muB": null}, "structure": {"cell": {"a": 4.144, "b": 17.15, "c": 3.982}, "sites": [["Th", "4c", 0, 0.1096, 0.25], ["Ge", "4c", 0, 0.4538, 0.25], ["Ge", "4c", 0, 0.7489, 0.25]], "relaxed_in": "r²SCAN", "starting_structure": "a calculated one from the Materials Project"}, "ground_state": {"method": "r²SCAN", "program": "dft", "energy_above_hull_meV_per_atom": 23, "magnetic_order": "none"}, "notes_on_the_results": {"notes": ["The energy with no atom moved is rough, since it adds the gain by relaxing as found on the relaxation's coarser k-points.", "Relaxing moves the nearest atoms: 10 Ge by 0.01 to 0.22 Å inwards.", "The final run's finer k-points raised the vacancy's energy by 0.15 eV, which is included. A learned potential (PET-OMat) gave DFT its first guess, and found no other low minimum by pushing the atoms around this vacancy.", "The remaining notes are on the crystal's structure and ground state.", "The crystal lies 23 meV per atom above another structure of this formula, one from the Materials Project in space group Cmmm."]}, "run_times": {"this_property": ["The learned potential PET-OMat, relaxations of a supercell with a vacancy (53 atoms, 1 defect position): 24 s on 16 vCPUs (Intel Xeon).", "r²SCAN relaxation in a fixed cell, 2 runs (16 k-points): 95 s (54 atoms, 4 steps) and 2.5 min (53 atoms, 8 steps) on 16 vCPUs (Intel Xeon).", "r²SCAN single point, 2 runs (6 atoms): 8 s (144 k-points) and 25 s (1,152 k-points) on 4 vCPUs (AMD EPYC).", "r²SCAN single point, 3 runs: from 19 s (53 atoms, 16 k-points) to 2.2 min (53 atoms, 128 k-points) on 16 vCPUs (AMD EPYC), summing to 4.4 min.", "Together these used 2.4 vCPU-hours.", "Its runs, timed or not, include those on the perfect crystal, but not any shared ones behind its element's energy."]}}